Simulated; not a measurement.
{"formula": "Mg4RhGe", "space_group": "C2/c", "property": "optical response and colour of a metal", "method": {"name": "r²SCAN", "program": "dft", "known_error": "In our tests on 21 metals, its reflectance near 633 nm missed the measured one by 4 percentage points in the median, but by 19 to 28 in copper, TiN and AuAl₂, and in an earlier test by 38 in VN."}, "notes": ["The spectrum is that of independent particles, without local fields or spin–orbit coupling. The free electrons' damping isn't calculated, but taken as 0.1 eV. The transitions between bands are smeared by 0.1 eV, and their lifetimes, which would smooth peaks and dips, are left out.", "A reflectance is a flat surface's at normal incidence, and the colour is that of its mirror reflection in daylight. They and ε are means over polarisations. The film is free-standing and has that mean ε, and the sunlight is AM1.5G. The sphere is far smaller than the wavelength, and a value for a range is a mean over photon energy.", "The lowest plasmon is taken as the first energy at which ε₁ rises through zero with an ε₂ under 2, or under 5 if that zero is sharp. The strongest peak of energy loss can lie far higher. Over 8 eV ε₁ often grazes zero, so the plasmon can be many eV wide, and another zero could have counted. Its energy hasn't been tested against measurement."], "values": {"unscreened_plasma_energy_of_free_electrons_eV": 3.21, "least_unscreened_plasma_energy_over_polarisations_eV": 2.88, "polarisation_of_plasmon_and_onset": "in the direction in which the crystal conducts best", "lowest_plasmon_eV": 12.03, "interband_onset_eV": null, "reflectance_percent": {"450 nm": 54, "550 nm": 58, "633 nm": 59, "650 nm": 59}, "permittivity_at_633_nm": {"ε1": -4.0, "ε2": 23}, "interband_ε2": {"0.5 eV": 51, "0.75 eV": 28, "1 eV": 28, "1.25 eV": 30, "1.5 eV": 26, "2 eV": 22, "3 eV": 13, "5 eV": 4.5}, "plasmonic_quality_−ε1/ε2_at_633_nm": 0.18, "colour_CIELAB": {"L*": 81, "a*": 0, "b*": 4, "C*": 4}, "sunlight_absorbed_by_an_opaque_piece_percent": 42, "daylight_through_a_10_nm_film_percent": 24, "width_of_hyperbolic_range_eV": 0.0, "absorption_of_a_small_sphere_in_water_um2_per_um3": {"400 to 700 nm": 16, "700 to 1350 nm": 5.0}, "mean_interband_ε2_from_800_to_2500_nm": 30}, "structure": {"cell": {"a": 8.403, "b": 12.079, "c": 5.708, "beta": 121.58}, "sites": [["Mg", "8f", 0.1149, 0.1726, 0.076], ["Mg", "8f", 0.2063, 0.4444, 0.2727], ["Rh", "4e", 0, 0.0089, 0.25], ["Ge", "4e", 0, 0.638, 0.25]], "relaxed_in": "r²SCAN", "starting_structure": "a guess, made by putting other elements into a known structure and scaling its cell"}, "ground_state": {"method": "r²SCAN", "program": "dft", "energy_above_hull_meV_per_atom": 134, "magnetic_order": "none"}, "notes_on_the_results": {"notes": ["The free electrons' plasma energy is 3.21 eV (3.4 at 10° from a, 3.3 along b and 2.9 nearly perpendicular to the ab plane). The plasmon is given for light polarised in the direction in which the crystal conducts best. That polarisation's ε₁ first rises through zero at 0.91 eV, but with an ε₂ of 36 that is too damped to count as a plasmon. The lowest zero that is sharp, or has little loss, is the plasmon at 12.03 eV.", "For light polarised in the direction in which the crystal conducts best, the ε₂ of the transitions between bands is already over 1 at 0.3 eV, the lowest energy that is looked at, so no onset is given. A clear window, in which it stays under 1 just above the plasmon, is looked for only where the plasmon lies under 5 eV.", "At 633 nm, by axis, ε is −10 + 26i perpendicular to the bc plane, −4.0 + 24i along b and 2.0 + 19i along c. Depending on the polarisation, the reflectance runs from 51 to 66%, a contrast of 15 points.", "The absorption of a small sphere of it in water has no strong, clear peak between 0.5 and 5 eV, but rises to 116 μm² per μm³ by 5 eV. The sphere's plasmon needs ε₁ near −3.5 and a small ε₂.", "From 1.04 eV to 2.78 eV, ε₁ is negative for one polarisation and positive for another, and that is the widest of several such stretches. But to count as hyperbolic it has to be larger in size than ε₂ in both, and no such range is 0.05 eV wide. Within that stretch it comes nearest at 1.70 eV, where ε is −5.1 + 29i nearly perpendicular to the bc plane and 3.8 + 21i at 3° from c."]}, "run_times": {"this_property": ["r²SCAN single point with independent-particle optics (12 atoms, 240 k-points, 120-point k-mesh for the optics, 153 bands, k·p interpolation between the k-points): 44 s on 16 vCPUs (Intel Xeon)."]}}